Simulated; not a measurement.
{"material": "amorphous SiO₂/largely crystalline HfO₂ with an oxide layer of 50% Ge and 50% Sr, at 3.6×10¹⁴ cations/cm²", "family": "thinner and thicker dipole layers between amorphous silica and largely crystalline hafnia", "design": {"dopant": "Sr", "codopant": "Ge", "share": 50, "cations": 4}, "added_cations_1e14_per_cm2": {"Ge": 1.81, "Sr": 1.81}, "method": "Learned potentials made this structure. NEP89 quenched the two films, and PET-MAD relaxed them, and then, with every mass set to 25 u, melted the middle of the stack at 5000 K, held it at 3200 K for 4.5 ps, cooled it to 1400 K in 9 ps and then to 100 K, and relaxed it. r²SCAN at 500 eV (PAW, Γ point, dipole correction) then relaxed it for up to 12 steps, towards 0.12 eV/Å. Atoms tagged 0 stayed where the potentials put them, and those tagged 2 moved as one body. The undoped stacks' and crystalline oxides' values were calculated beforehand in the DFT code, with the same PAW files. A threshold shift is the vacuum step of a blank, which is the same stack with a layer of HfO₂, less this stack's. The blank's layer has as many cations as this one. What HSE06 adds to the blank is taken from a blank with eight. No cell was tested for whether bonds still join the silica to the hafnia.", "check_against_measurements": "At this dose the method failed its check. With La, Al and Y, mean shifts from the blank were 0.165 V off, where predicting no shift gives 0.166, though the three came out in the measured order. From the stack with no layer, which wasn't the check's zero, they were 0.05 V off. The measured values were interpolated or scaled from other doses, and the other elements and quantities are unchecked at this one. No measured shift was compared for Ge. Measured with Sr alone, in other stacks: the most negative of five caps of unknown dose (Kirsch et al., Applied Physics Letters, 2008), whose shifts were 0.25 to 0.6 V in size (Sivasubramani et al., VLSI Symposium 2007).", "limits": "There is no silicon channel, gate metal or fixed charge, and the layer was put at the interface by hand. The potentials have no explicit long-range electrostatics. PET-MAD's energies favour large dipoles more than r²SCAN's do, so it probably exaggerates differences between layers. The slab's free faces can set its gap. The melt's height is fixed by an assumed volume for each oxide, which the added thickness mostly repeats.", "note": "This is one small glass. Its step scatters from glass to glass by 0.6 to 1.2 V, depending on the layer, so only the mean of many is a prediction. A state's shares are as the DFT code divides it among the atoms, and another division would give other shares.", "zero_of_the_shifts": "The blank only adds HfO₂ to HfO₂, which should shift nothing, yet its vacuum step lies 0.21 ± 0.05 V from that of the stack with no layer, for an unknown cause. So the zero of these shifts is unsure by about that much, and those from the blank were mostly more negative than the measured ones.", "threshold_shift_of_all_cells_V": {"mean": -0.44, "standard_error": 0.072, "cells": 128, "mean_from_the_stack_with_no_layer": -0.226}, "r2SCAN": {"vacuum_step_hafnia_less_silica_eV": -1.029, "slab_gap_eV": 4.147, "highest_filled_state_shares": {"Si": 0.04, "O": 0.94, "Hf": 0.0, "Ge": 0.0, "Sr": 0.02}, "lowest_empty_state_shares": {"Si": 0.0, "O": 0.42, "Hf": 0.58, "Ge": 0.0, "Sr": 0.0}, "threshold_shift_V": -0.318, "largest_force_left_eV_per_angstrom": 0.13, "dopants": {"Ge": {"effective_coordination_number": 3.95, "oxygen_bond_angstrom": 1.748, "share_of_its_oxygens_on_Si": 0.14, "share_of_its_oxygens_on_Hf": 0.71}, "Sr": {"effective_coordination_number": 4.64, "oxygen_bond_angstrom": 2.446, "share_of_its_oxygens_on_Si": 0.75, "share_of_its_oxygens_on_Hf": 0.33}}, "Si_O_Si_bridges": 42, "oxygens_on_one_Si": 12, "O_O_bonds": 0}, "structure_from_the_learned_potentials": {"cell_angstrom": [10.5, 10.5, 28.0], "elements": "Si O Si O O Si Si O Si O O O O Si O Si O O O O Si O Si O O Si Si Si O O O O Si O O Si O O O Si O O O Si O Si O O O O O O O Si Si O O O O O O O Si Si Si O Si O O Si O O Hf Hf Hf Hf Hf O O O Hf Hf O Hf Hf O O O O O O Hf O O O O O O Hf Hf O Hf O O O O O O Hf O O O Hf O Hf O Hf Hf O O O O O Hf O Hf O O O O O Hf Hf O Hf Hf O O O O O O O O Ge O Sr O Ge O O O O Sr", "tags": "1111001010010000000001011110000101010010101000101011001100011111111100112221222221112211211212121111121211121212221211212212121212211221211121221111111111", "positions_angstrom": [[7.049, 4.751, 9.22], [4.029, 3.654, 12.027], [9.602, 0.559, 11.331], [9.377, 0.03, 12.838], [0.617, 8.298, 5.852], [5.634, 7.336, 8.533], [2.904, 4.05, 13.156], [6.863, 6.361, 8.983], [9.098, 5.679, 11.175], [8.092, 10.269, 7.929], [0.619, 5.64, 5.988], [4.902, 7.972, 9.79], [3.835, 1.949, 5.362], [0.667, 4.243, 6.818], [4.625, 6.351, 7.707], [8.202, 0.136, 6.334], [4.425, 3.103, 7.604], [7.179, 9.641, 5.522], [0.771, 4.534, 8.417], [8.822, 2.155, 8.563], [4.677, 1.736, 8.442], [5.833, 4.036, 10.065], [8.435, 2.931, 7.196], [2.609, 9.393, 9.753], [4.098, 5.812, 15.87], [2.082, 6.71, 11.87], [5.15, 2.92, 11.067], [1.352, 7.004, 6.448], [7.817, 1.752, 6.211], [5.42, 7.312, 5.361], [9.778, 3.491, 6.496], [0.23, 10.242, 10.526], [3.579, 0.453, 6.005], [6.848, 8.924, 12.817], [2.006, 3.444, 6.386], [3.842, 8.858, 10.657], [9.753, 10.49, 5.854], [1.272, 7.04, 8.082], [3.264, 7.789, 11.731], [5.799, 8.831, 5.927], [6.018, 1.944, 11.98], [2.869, 7.014, 5.9], [4.628, 10.022, 11.402], [7.788, 0.97, 8.977], [6.238, 1.427, 8.766], [0.658, 9.84, 6.35], [8.249, 4.617, 10.288], [2.009, 0.063, 5.796], [9.978, 6.396, 9.993], [0.725, 9.852, 7.959], [8.18, 0.538, 10.489], [8.215, 6.714, 12.032], [3.978, 0.544, 7.583], [3.627, 3.347, 6.208], [10.446, 3.213, 12.557], [1.749, 1.376, 9.056], [5.976, 8.555, 7.52], [4.214, 4.76, 5.609], [7.401, 4.099, 7.719], [0.727, 7.292, 12.394], [1.578, 3.28, 12.544], [4.196, 2.096, 9.976], [9.61, 2.836, 15.532], [0.834, 6.024, 9.23], [7.519, 7.536, 13.259], [2.644, 5.641, 12.999], [1.368, 10.386, 9.342], [9.953, 4.708, 12.177], [4.566, 9.791, 5.444], [4.319, 6.324, 6.104], [10.095, 2.147, 11.399], [1.956, 5.85, 10.406], [6.856, 4.457, 21.107], [9.443, 2.704, 22.206], [4.193, 9.706, 22.199], [5.76, 0.148, 12.912], [9.445, 9.704, 22.203], [8.296, 0.958, 22.631], [5.447, 6.205, 20.623], [2.725, 6.206, 20.818], [1.609, 4.457, 21.11], [5.18, 6.343, 18.544], [6.486, 4.604, 19.014], [0.611, 2.674, 18.332], [9.442, 6.203, 22.205], [5.487, 4.46, 22.582], [9.117, 2.946, 18.272], [1.22, 4.503, 18.971], [0.236, 7.959, 22.572], [9.95, 2.695, 13.965], [0.5, 3.16, 16.342], [1.609, 7.958, 21.102], [4.136, 0.266, 14.104], [8.295, 4.457, 22.634], [4.851, 8.337, 14.984], [0.236, 4.452, 22.58], [6.825, 7.895, 18.987], [2.79, 2.771, 17.565], [2.686, 4.489, 16.502], [6.998, 0.924, 16.709], [0.981, 0.732, 18.609], [6.858, 7.952, 21.104], [6.467, 6.445, 13.939], [2.722, 2.709, 20.822], [3.957, 4.789, 18.271], [4.251, 8.03, 18.421], [8.474, 3.968, 15.686], [0.198, 2.699, 20.624], [4.614, 2.811, 18.566], [7.977, 6.203, 20.812], [0.073, 9.603, 15.713], [5.444, 2.715, 20.623], [6.86, 0.957, 21.104], [2.722, 9.708, 20.811], [8.01, 7.762, 17.463], [5.485, 0.958, 22.571], [8.885, 10.044, 14.707], [0.982, 9.512, 17.592], [8.296, 7.95, 22.631], [8.938, 5.868, 17.887], [7.972, 2.709, 20.817], [3.046, 7.961, 22.629], [1.287, 5.945, 16.664], [4.193, 2.708, 22.208], [1.551, 7.955, 18.925], [1.607, 0.957, 21.104], [6.623, 0.616, 18.762], [3.046, 0.955, 22.63], [3.873, 1.01, 19.067], [0.195, 9.708, 20.618], [5.487, 7.957, 22.575], [4.889, 9.929, 18.686], [7.839, 4.185, 17.571], [3.045, 4.46, 22.639], [4.194, 6.208, 22.208], [0.404, 6.354, 18.437], [5.445, 9.703, 20.615], [5.159, 10.49, 16.708], [6.967, 0.528, 14.642], [9.923, 8.145, 17.777], [0.202, 6.202, 20.625], [6.124, 2.763, 17.152], [0.236, 0.952, 22.578], [7.969, 9.704, 20.822], [4.046, 9.796, 15.516], [8.982, 1.379, 15.992], [2.05, 3.23, 10.124], [7.814, 9.51, 16.584], [5.406, 6.729, 15.287], [3.041, 3.675, 14.69], [2.66, 9.498, 16.508], [6.461, 6.477, 16.763], [8.638, 7.954, 14.416], [0.511, 7.282, 14.673]]}, "structure_after_r2SCAN": {"cell_angstrom": [10.5, 10.5, 28.0], "elements": "Si O Si O O Si Si O Si O O O O Si O Si O O O O Si O Si O O Si Si Si O O O O Si O O Si O O O Si O O O Si O Si O O O O O O O Si Si O O O O O O O Si Si Si O Si O O Si O O Hf Hf Hf Hf Hf O O O Hf Hf O Hf Hf O O O O O O Hf O O O O O O Hf Hf O Hf O O O O O O Hf O O O Hf O Hf O Hf Hf O O O O O Hf O Hf O O O O O Hf Hf O Hf Hf O O O O O O O O Ge O Sr O Ge O O O O Sr", "tags": "1111001010010000000001011110000101010010101000101011001100011111111100112221222221112211211212121111121211121212221211212212121212211221211121221111111111", "positions_angstrom": [[7.058, 4.766, 9.216], [4.039, 3.715, 11.96], [9.677, 0.622, 11.256], [9.538, 0.135, 12.774], [0.617, 8.298, 5.852], [5.634, 7.336, 8.533], [2.918, 4.096, 13.095], [6.863, 6.361, 8.983], [9.123, 5.756, 11.158], [8.092, 10.269, 7.929], [0.619, 5.64, 5.988], [4.873, 7.912, 9.79], [3.835, 1.949, 5.362], [0.667, 4.243, 6.818], [4.625, 6.351, 7.707], [8.202, 0.136, 6.334], [4.425, 3.103, 7.604], [7.179, 9.641, 5.522], [0.771, 4.534, 8.417], [8.822, 2.155, 8.563], [4.677, 1.736, 8.442], [5.809, 4.061, 9.994], [8.435, 2.931, 7.196], [2.676, 9.466, 9.72], [3.747, 6.355, 15.387], [2.035, 6.744, 11.799], [5.143, 2.97, 11.01], [1.352, 7.004, 6.448], [7.817, 1.752, 6.211], [5.42, 7.312, 5.361], [9.778, 3.491, 6.496], [0.302, 10.286, 10.48], [3.579, 0.453, 6.005], [7.21, 9.178, 12.969], [2.006, 3.444, 6.386], [3.861, 8.857, 10.632], [9.753, 10.49, 5.854], [1.272, 7.04, 8.082], [3.217, 7.845, 11.724], [5.799, 8.831, 5.927], [6.063, 2.013, 11.878], [2.869, 7.014, 5.9], [4.771, 9.95, 11.343], [7.788, 0.97, 8.977], [6.238, 1.427, 8.766], [0.658, 9.84, 6.35], [8.209, 4.678, 10.345], [2.009, 0.063, 5.796], [9.931, 6.441, 9.908], [0.725, 9.852, 7.959], [8.219, 0.545, 10.481], [8.326, 6.811, 12.082], [3.978, 0.544, 7.583], [3.627, 3.347, 6.208], [10.482, 3.262, 12.435], [1.79, 1.416, 8.957], [5.976, 8.555, 7.52], [4.214, 4.76, 5.609], [7.401, 4.099, 7.719], [0.687, 7.366, 12.293], [1.612, 3.252, 12.542], [4.188, 2.093, 9.969], [9.508, 3.033, 15.324], [0.803, 6.031, 9.205], [7.627, 7.638, 13.306], [2.579, 5.659, 12.89], [1.421, 10.43, 9.292], [10.086, 4.769, 12.023], [4.566, 9.791, 5.444], [4.319, 6.324, 6.104], [10.169, 2.213, 11.246], [1.936, 5.874, 10.359], [6.828, 4.79, 20.816], [9.415, 3.037, 21.915], [4.165, 10.039, 21.908], [5.782, 0.27, 12.832], [9.417, 10.036, 21.912], [8.268, 1.29, 22.34], [5.418, 6.538, 20.332], [2.697, 6.539, 20.527], [1.581, 4.79, 20.819], [5.167, 6.74, 18.292], [6.418, 4.916, 18.742], [0.555, 3.014, 18.071], [9.414, 6.536, 21.914], [5.459, 4.793, 22.291], [9.043, 3.294, 18.002], [1.171, 4.856, 18.686], [0.208, 8.292, 22.281], [9.82, 2.77, 13.769], [0.407, 3.441, 16.074], [1.581, 8.29, 20.811], [4.062, 0.578, 13.84], [8.267, 4.79, 22.343], [4.946, 8.786, 14.735], [0.208, 4.785, 22.289], [6.82, 8.144, 18.654], [2.702, 3.147, 17.376], [2.607, 4.87, 16.28], [6.929, 1.292, 16.475], [0.951, 1.077, 18.365], [6.83, 8.285, 20.813], [6.342, 6.703, 13.714], [2.694, 3.042, 20.531], [3.967, 5.187, 17.839], [4.219, 8.412, 18.084], [8.337, 4.137, 15.405], [0.17, 3.032, 20.333], [4.551, 3.172, 18.3], [7.949, 6.536, 20.521], [-0.097, 9.865, 15.6], [5.415, 3.048, 20.331], [6.831, 1.29, 20.813], [2.694, 10.04, 20.519], [7.972, 8.025, 17.041], [5.457, 1.291, 22.28], [8.714, 10.201, 14.535], [0.862, 9.829, 17.412], [8.268, 8.283, 22.34], [8.878, 6.163, 17.524], [7.944, 3.041, 20.526], [3.018, 8.293, 22.338], [1.159, 6.288, 16.402], [4.165, 3.041, 21.917], [1.51, 8.263, 18.624], [1.579, 1.289, 20.813], [6.585, 0.965, 18.509], [3.018, 1.288, 22.338], [3.835, 1.356, 18.816], [0.167, 10.041, 20.327], [5.458, 8.29, 22.284], [4.864, 10.294, 18.415], [7.758, 4.504, 17.278], [3.017, 4.793, 22.348], [4.166, 6.54, 21.917], [0.289, 6.684, 18.166], [5.417, 10.035, 20.324], [5.01, 10.928, 16.452], [6.933, 0.876, 14.432], [9.77, 8.51, 17.705], [0.174, 6.535, 20.334], [6.031, 3.106, 16.89], [0.208, 1.285, 22.287], [7.941, 10.037, 20.531], [3.942, 10.144, 15.286], [8.918, 1.587, 15.847], [2.052, 3.239, 10.099], [7.613, 9.828, 16.368], [5.236, 7.083, 15.014], [3.147, 3.817, 14.633], [2.478, 9.704, 16.098], [6.282, 6.739, 16.464], [8.612, 7.952, 14.619], [0.925, 7.876, 14.543]]}, "run_times": ["melt and quench of 2 cells with the learned potential PET-MAD, 64 runs (154 atoms): 1,842 to 5,367 s each on 4 vCPUs (AMD EPYC, Intel Xeon).", "r²SCAN relaxation, 128 runs (154 atoms): 109 to 813 s each on 16 vCPUs (AMD EPYC, Intel Xeon).", "HSE06 single point, 4 runs (154 atoms): 447 to 645 s each on 16 vCPUs (AMD EPYC)."]}